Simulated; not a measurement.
{"formula": "Tl3Mg2UTe6", "space_group": "C2/m", "property": "effective masses", "method": {"name": "r²SCAN+rVV10 without spin–orbit coupling or phonons, as the bare bands' conductivity masses, averaged over each edge's carriers at 300 K", "program": "The DFT code and BoltzTraP2 26.3.1", "known_error": "We have no test on magnets or on bands as narrow as its holes', whose masses depend strongly on the functional, and whose real carriers often hop as small polarons."}, "notes": ["A carrier's mass is the harmonic mean over directions.", "The distance to the next band is the least at one k-point, among the states within 0.1 eV of the edge.", "The moments are held in their order, which a real crystal may have lost at 300 K. Another order, even of nearly the same energy, can halve or double a heavy mass.", "In reality an actinide's 5f bands are much changed by spin–orbit coupling and by correlation, which are left out, so the figures for any edge that is made of them are only a rough guide.", "The remaining notes are on the crystal's structure and ground state.", "A partly filled 5f shell has several states in r²SCAN, and a calculation can end in one that is up to 0.1 eV per atom above the lowest, with another gap and another ranking of the magnetic orders.", "The ground state's moments on uranium are the spins alone, without the orbital moments that spin–orbit coupling brings. The real moments on uranium, and their order, may be quite different, or they may vanish.", "With moments on an open 5f shell, the gap in r²SCAN+rVV10 was typically one to two thirds of HSE06's in our tests, both without spin–orbit coupling, which may narrow them.", "r²SCAN+rVV10 can choose the wrong magnetic order, or give one to a crystal that really has none."], "caution": "The crystal's structure or ground state is in some doubt; see the notes after the results.", "structure": {"cell": {"a": 7.435, "b": 12.887, "c": 8.422, "beta": 107.05}, "sites": [["Tl", "2a", 0, 0, 0], ["Tl", "4g", 0, 0.3343, 0], ["Mg", "4h", 0, 0.1671, 0.5], ["U", "2d", 0, 0.5, 0.5], ["Te", "4i", 0.2366, 0, 0.7113], ["Te", "8j", 0.2368, 0.3333, 0.709]], "relaxed_in": "r²SCAN+rVV10", "starting_structure": "a calculated one from the Alexandria database"}, "values": {"electron_mass_mₑ": 2.6, "electron_masses_by_direction_mₑ": {"at 5° from a": 1.9, "along b": 2.1, "at 5° from the normal to the ab plane": 6.5}, "electron_density_of_states_mass_mₑ": 3.6, "effective_density_of_conduction_states_at_300_K_per_cm3": 1.7e+20, "distance_to_the_next_conduction_band_of_its_spin_eV": 0.08, "hole_mass_mₑ": 3.4, "hole_masses_by_direction_mₑ": {"along b": 2.6, "along a": 2.6, "normal to the ab plane": 8.0}, "hole_density_of_states_mass_mₑ": 3.9, "effective_density_of_valence_states_at_300_K_per_cm3": 2e+20, "distance_to_the_next_valence_band_of_its_spin_eV": 0.18}, "ground_state": {"method": "r²SCAN+rVV10", "program": "dft", "energy_above_hull_meV_per_atom": 17, "magnetic_order": "antiferromagnetic"}, "notes_on_the_results": {"notes": ["The magnetic cell is twice as large as the crystal's primitive cell. That folds the bands, so the next band can be the same one, brought from another wavevector.", "The remaining notes are on the crystal's structure and ground state.", "The ground state's band edges weren't searched for again with spin–orbit coupling, so its gap with that may be too wide."]}, "run_times": {"this_property": ["r²SCAN+rVV10 single point with band energies, 6 runs (24 atoms, 50 k-points, spin-polarised): from 43 s (bands at 1 k-point) to 5.5 min (bands at 320 k-points) on 16 vCPUs (Intel Xeon), summing to 18 min.", "BoltzTraP2, band interpolation and Boltzmann transport (24 atoms, 16 bands, 449 irreducible k-points): 4 s on 4 vCPUs (AMD EPYC).", "Together these used 4.9 vCPU-hours."]}}